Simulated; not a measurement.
{"what": "The passage of one Pt atom through monolayer 1T-HfSe₂ with no defect.", "series": ["Metals through monolayer 1T-HfSe₂ with no defect (the metal changes)", "Pt through openings in monolayer 1T-HfSe₂ (the opening changes)", "Pt through sheets with no defect (the sheet changes)"], "method": "Plane-wave PAW DFT in our DFT code, with a smooth cutoff about 570 eV, Gaussian smearing of 0.01 eV, a dipole correction and a search for lower electronic states at each minimum and top. Structures, and every value that names no other method, are from r²SCAN+rVV10 on Γ alone, at its own lattice constant. The values of HSE06+rVV10, rev-vdW-DF2, RPBE are single points at those structures, and not their own minima or saddles. HSE06's rVV10 has our DFT code's own fitted damping. RPBE has no dispersion. Each value under energies includes the change that r²SCAN+rVV10 gave on a Γ-centred 3×3 k-mesh. The periodic cell is neutral, with one guest, and the sheet free-standing, with no substrate, metal film or field. Energies are static, with no zero-point or thermal terms, and with collinear spin and no spin–orbit coupling.", "search": "The learned potential PET-MAD-S 1.6 proposed the structures: it dropped the atom on up to ten spots of each face (or of one, where they're alike) and put it at 16 random places in the sheet, all within 2.5 Å of the cell's middle, and relaxed 8 ways through, of which 2 had their minima relaxed in DFT. The minima and tops given here were then relaxed in r²SCAN+rVV10, with every atom free and the cell fixed, the tops by a climbing elastic band. The atom was also dropped on any of the usual sites that those lacked in r²SCAN+rVV10 itself. The path is the lowest over all those hops, which may be joined through copies by symmetry. Hops that looked far lower than the highest weren't climbed. No path was tried on which the atom stays behind in place of one of the sheet's, so a lower route may exist. The landings and the path were chosen on the coarser k-mesh. In choosing the deepest minimum, one more within 0.15 eV of the lowest was also compared on the finer one.", "lab_check": "The barriers are unchecked, as we found no measured one for a metal's passage through a known opening. Against related measurements, mostly on supported sheets or bulk crystals, r²SCAN+rVV10 missed two of our marks. Taking a top under the free atom's energy plus 0.3 eV as passable, it gave 4 of 5 reported outcomes (3 of them inferred with DFT's help), but not the only one that was blocked, Au at bilayer silica. For K on graphene it gave a binding 46% (0.46 eV) stronger, and a height just over 7% lower, than those on graphite, against marks of 25% and 7%. It met our marks on 6 bond lengths in graphene's holes (1.2% off on average; 4 are EXAFS fits of N-doped carbon powders) and on adatoms' sites and magnetism (5 of 6 right, but not Co's site).", "known_errors": "The search can miss a lower path or minimum. A second one, with other random starts and twice the effort, moved 5 of 58 random cases' barriers by over 0.1 eV: one down by 0.4 eV (53%), and four up by 8 to 14%. Another learned potential led DFT to a barrier over 0.1 eV lower in 2 of 27 (by 4 to 5%), and to such a deeper minimum in 1 of 28 (by 7% of its binding). Cells about twice as large moved 10 barriers by 0.05 eV on average (1.5% of their mean, but 45% of the smallest), and their binding energies by up to 7%, though the cases that depend most on the k-mesh weren't among them. In 4 cases VASP, on the same structures, differed by up to 0.02 eV in the barrier (at most 8%) and up to 0.13 eV in the binding energy (29% of that one).", "definitions": "A minimum counts if the guest has pulled none of the sheet's atoms from its place, or else only where no other was found. A landing is the lowest such one that an atom dropped from that side relaxed into, which can lie within the sheet, or at which the proposed paths stopped at over 2.1 Å from the middle on that side, if the way from there has the same top. A barrier is the path's top over that landing, so it leaves out the energy to get away again afterwards. The binding energy is the free atom's and the empty sheet's, less that of the deepest minimum that counts, which needn't lie on the path. A height is over the sheet's middle plane, as that lies about the atom. The solid metal is fcc Pt.", "empty_sheet": {"cell": "Hf16Se32", "unstrained_lattice_constant_A": 3.755, "faces_are_alike": true, "widest_straight_channel_radius_to_the_nuclei_A": 1.24, "cell_moment_muB": {"r²SCAN+rVV10": 0.0, "HSE06+rVV10": 0.0, "rev-vdW-DF2": 0.0, "RPBE": 0.0}, "highest_filled_and_lowest_empty_level_from_the_upper_vacuum_eV": {"r²SCAN+rVV10": [-5.88, -4.96], "HSE06+rVV10": [-6.13, -4.84]}}, "free_atom_moment_muB": {"r²SCAN+rVV10": 2.0, "HSE06+rVV10": 2.0, "rev-vdW-DF2": 2.0, "RPBE": 2.0}, "energies": {"barrier_from_above_eV": {"r²SCAN+rVV10": 1.37, "HSE06+rVV10": 1.43, "rev-vdW-DF2": 1.31, "RPBE": 1.46}, "binding_energy_eV": {"r²SCAN+rVV10": 4.7, "HSE06+rVV10": 4.6, "rev-vdW-DF2": 4.72, "RPBE": 3.72}, "top_over_the_free_atom_eV": {"r²SCAN+rVV10": -3.2, "HSE06+rVV10": -2.9, "rev-vdW-DF2": -3.39, "RPBE": -2.23}, "top_over_the_deepest_minimum_eV": {"r²SCAN+rVV10": 1.5, "HSE06+rVV10": 1.7, "rev-vdW-DF2": 1.33, "RPBE": 1.49}, "deepest_minimum_over_the_solid_metal_eV": {"r²SCAN+rVV10": 1.41}, "top_over_the_solid_metal_eV": {"r²SCAN+rVV10": 2.91}}, "agreement": {"barrier_from_above": "The 4 functionals span 0.15 eV (11% of r²SCAN+rVV10's value), and agree on the sign.", "binding_energy": "The 4 functionals span 1.00 eV (21% of r²SCAN+rVV10's value), and agree on the sign.", "top_over_the_free_atom": "The 4 functionals span 1.16 eV (36% of r²SCAN+rVV10's value), and agree on the sign."}, "rates": {"about": "log₁₀ of the passages a second of an atom at the upper landing, by Arrhenius's law with an assumed, and not calculated, attempt frequency of 10¹³ per second. It leaves out getting away on the far side, and the atom's leaving by easier ways.", "at_100_C": {"r²SCAN+rVV10": -5.5, "HSE06+rVV10": -6.3, "rev-vdW-DF2": -4.7, "RPBE": -6.7, "spread_in_decades": 2.0}, "at_400_C": {"r²SCAN+rVV10": 2.7, "HSE06+rVV10": 2.3, "rev-vdW-DF2": 3.2, "RPBE": 2.1, "spread_in_decades": 1.1}}, "landing_from_above": {"height_A": 1.66, "nearest_neighbours_A": {"Se": [2.37, 2.43], "Hf": [2.54, 2.81, 3.14]}, "guest_hirshfeld_moment_muB": 0.0, "guest_bader_charge_e": -0.54, "sheet_bonds_opened": ["Hf–Se from 2.67 to 3.97 Å"], "largest_move_of_a_sheet_atom_A": 0.96, "cell_moment_muB": {"r²SCAN+rVV10": 0.0, "HSE06+rVV10": 0.0, "rev-vdW-DF2": 0.0, "RPBE": 0.0}, "highest_filled_and_lowest_empty_level_from_the_upper_vacuum_eV": {"r²SCAN+rVV10": [-5.91, -4.88], "HSE06+rVV10": [-6.16, -4.77]}}, "deepest_minimum": {"height_A": 1.85, "nearest_neighbours_A": {"Se": [2.44, 2.44, 2.44], "Hf": [2.81, 2.81, 2.81]}, "guest_hirshfeld_moment_muB": 0.0, "guest_bader_charge_e": -0.47, "largest_move_of_a_sheet_atom_A": 0.3, "cell_moment_muB": {"r²SCAN+rVV10": 0.0, "HSE06+rVV10": 0.0, "rev-vdW-DF2": 0.0, "RPBE": 0.0}, "highest_filled_and_lowest_empty_level_from_the_upper_vacuum_eV": {"r²SCAN+rVV10": [-5.65, -4.99], "HSE06+rVV10": [-5.92, -4.88]}}, "top_of_the_path": {"height_A": 0.17, "nearest_neighbours_A": {"Se": [2.41, 2.55], "Hf": [2.52, 2.52, 2.6]}, "guest_hirshfeld_moment_muB": 0.0, "guest_bader_charge_e": -0.69, "sheet_bonds_opened": ["Hf–Se from 2.67 to 3.84 Å", "Hf–Se from 2.67 to 3.84 Å"], "largest_move_of_a_sheet_atom_A": 0.96, "cell_moment_muB": {"r²SCAN+rVV10": 0.0, "HSE06+rVV10": 0.0, "rev-vdW-DF2": 0.0, "RPBE": 0.0}, "highest_filled_and_lowest_empty_level_from_the_upper_vacuum_eV": {"r²SCAN+rVV10": [-5.72, -5.01], "HSE06+rVV10": [-5.97, -4.9]}, "energy_of_bending_the_sheet_alone_eV": 2.74}, "path": {"about": "From above to below, in r²SCAN+rVV10, without the finer mesh. Energies count from the landing from above, and the images' include the smearing's entropy.", "steps": [{"minimum_eV": 0.0, "height_A": 1.66, "nearest_neighbours_A": {"Se": [2.37, 2.43], "Hf": [2.54, 2.81, 3.14]}}, {"hop": "climbed", "top_eV": 0.18, "images_height_A": [1.66, 1.67, 1.74, 1.78, 1.85], "images_eV": [0.0, 0.02, 0.14, 0.18, 0.14], "images_cell_moment_muB": [0, 0, 0, 0, 0]}, {"minimum_eV": 0.14, "height_A": 1.85, "nearest_neighbours_A": {"Se": [2.44, 2.44, 2.44], "Hf": [2.81, 2.81, 2.81]}}, {"hop": "climbed", "top_eV": 1.28, "images_height_A": [1.85, 1.65, 0.78, 0.78, 0.94, 0.17, -1.5, -1.66, -1.85], "images_eV": [0.14, 0.0, 0.44, 0.41, 0.57, 1.28, 0.36, 0.0, 0.14], "images_cell_moment_muB": [0, 0, 0, 0, 0, 0, 0, 0, 0], "its_dips_relaxed": [{"minimum_eV": 0.0, "height_A": 1.65, "nearest_neighbours_A": {"Se": [2.37, 2.43], "Hf": [2.53, 2.81, 3.15]}}, {"minimum_eV": 0.0, "height_A": -1.65, "nearest_neighbours_A": {"Se": [2.37, 2.43], "Hf": [2.54, 2.81, 3.14]}}]}, {"minimum_eV": 0.14, "height_A": -1.85, "nearest_neighbours_A": {"Se": [2.44, 2.44, 2.44], "Hf": [2.81, 2.81, 2.81]}}, {"hop": "a copy of another by symmetry", "top_eV": 0.18, "images_height_A": [-1.85, -1.78, -1.74, -1.67, -1.66], "images_eV": [0.14, 0.18, 0.14, 0.02, 0.0], "images_cell_moment_muB": [0, 0, 0, 0, 0]}, {"minimum_eV": 0.0, "height_A": -1.66, "nearest_neighbours_A": {"Se": [2.37, 2.43], "Hf": [2.54, 2.81, 3.14]}}]}, "structures": {"about": "Cartesian positions in Å, from r²SCAN+rVV10, of the guest and of 24 of the sheet's atoms about its way.", "cell": [[15.019, 0.0, 0.0], [-7.51, 13.007, 0.0], [0.0, 0.0, 17.0]], "empty": ["Hf -0.94 1.63 0.00", "Se 0.94 0.54 1.56", "Se -0.94 -0.54 -1.55", "Hf -2.82 4.88 0.00", "Se -0.94 3.79 1.56", "Se -2.82 2.71 -1.56", "Hf 0.94 -1.63 0.00", "Se 2.82 -2.71 1.55", "Se 0.94 -3.79 -1.56", "Hf 2.81 1.63 0.00", "Se 4.69 0.54 1.56", "Se 2.82 -0.54 -1.56", "Hf 0.94 4.88 0.00", "Se 2.82 3.79 1.55", "Se 0.94 2.71 -1.56", "Hf 4.69 -1.62 0.00", "Se -4.69 -2.71 1.56", "Hf -4.69 1.62 0.00", "Se -2.82 0.54 1.56", "Se -4.69 -0.54 -1.56", "Hf -0.94 -4.88 0.00", "Hf -2.82 -1.62 0.00", "Se -0.94 -2.71 1.56", "Se -2.82 -3.79 -1.55"], "landing_from_above": ["Pt -1.19 0.33 1.72", "Hf -0.81 1.77 -0.33", "Se 1.23 0.57 1.68", "Se -0.96 -0.63 -1.54", "Hf -2.82 4.92 0.01", "Se -0.86 3.74 1.42", "Se -2.90 2.65 -1.52", "Hf 0.82 -1.51 0.17", "Se 2.87 -2.73 1.56", "Se 0.94 -3.75 -1.50", "Hf 2.95 1.65 -0.18", "Se 4.66 0.56 1.47", "Se 2.74 -0.59 -1.56", "Hf 0.99 4.95 -0.11", "Se 2.84 3.79 1.43", "Se 1.06 2.77 -1.76", "Hf 4.66 -1.64 -0.06", "Se -4.80 -2.83 1.62", "Hf -4.75 1.61 0.14", "Se -3.53 0.30 2.16", "Se -4.58 -0.54 -1.39", "Hf -0.92 -4.85 -0.02", "Hf -2.81 -1.51 0.35", "Se -0.89 -2.85 1.71", "Se -2.80 -3.68 -1.45"], "deepest_minimum": ["Pt -0.93 -0.54 1.94", "Hf -0.94 1.61 0.13", "Se 1.17 0.67 1.71", "Se -0.94 -0.54 -1.51", "Hf -2.82 4.87 0.01", "Se -0.94 3.82 1.60", "Se -2.75 2.69 -1.52", "Hf 0.92 -1.62 0.13", "Se 2.84 -2.73 1.60", "Se 0.96 -3.73 -1.52", "Hf 2.83 1.63 -0.10", "Se 4.72 0.57 1.50", "Se 2.77 -0.59 -1.52", "Hf 0.95 4.88 0.01", "Se 2.86 3.80 1.50", "Se 0.88 2.69 -1.52", "Hf 4.70 -1.62 0.01", "Se -4.72 -2.73 1.60", "Hf -4.72 1.63 -0.11", "Se -3.04 0.67 1.70", "Se -4.65 -0.59 -1.53", "Hf -0.94 -4.90 -0.10", "Hf -2.79 -1.61 0.13", "Se -0.94 -2.97 1.71", "Se -2.83 -3.73 -1.53"], "top_of_the_path": ["Pt -0.70 -0.40 -0.06", "Hf -0.99 2.09 0.13", "Se 0.94 0.54 1.66", "Se -1.44 -0.83 -2.32", "Hf -2.86 4.97 0.08", "Se -0.94 4.01 1.75", "Se -2.81 2.82 -1.53", "Hf 1.32 -1.90 0.13", "Se 3.00 -2.82 1.75", "Se 1.04 -3.85 -1.53", "Hf 2.75 1.59 0.04", "Se 4.70 0.55 1.59", "Se 2.86 -0.59 -1.49", "Hf 1.02 4.99 0.06", "Se 2.83 3.79 1.59", "Se 0.92 2.77 -1.49", "Hf 4.84 -1.61 0.06", "Se -4.66 -2.69 1.46", "Hf -4.71 1.64 -0.01", "Se -2.87 0.51 1.42", "Se -4.92 -0.44 -1.69", "Hf -0.94 -4.90 -0.01", "Hf -2.93 -1.69 -0.45", "Se -0.99 -2.74 1.42", "Se -2.84 -4.04 -1.69"]}, "run_times": ["relaxation with r²SCAN+rVV10 in our DFT code (3 atoms): 8 s on 8 vCPUs (AMD EPYC).", "starting structures, relaxed by the learned potential PET-MAD-S 1.6 (48 atoms): 27 s on 4 vCPUs (AMD EPYC).", "r²SCAN+rVV10 relaxations in our DFT code, with searches for lower electronic states, 10 runs (48 to 49 atoms): 54 to 374 s each on 16 vCPUs (AMD EPYC, Intel Xeon 6975P-C).", "a search for resting places and paths, by the learned potential PET-MAD-S 1.6 (49 atoms): 388 s on 8 vCPUs (AMD EPYC).", "r²SCAN+rVV10 climbing elastic band in our DFT code, with a search for lower electronic states at its top, 3 runs (49 atoms): 372 to 1,142 s each on 16 vCPUs (AMD EPYC).", "single points in our DFT code, with searches for lower electronic states, by r²SCAN+rVV10, rev-vdW-DF2, RPBE, 5 runs (1 to 49 atoms): 229 to 1,268 s each on 16 vCPUs (AMD EPYC, AMD EPYC 9755).", "HSE06+rVV10 single point in our DFT code, started from r²SCAN+rVV10's, with searches for lower electronic states, 4 runs (1 to 49 atoms): 34 to 45 s each on one H200.", "HSE06+rVV10 single point in our DFT code, started from r²SCAN+rVV10's, with searches for lower electronic states (49 atoms): 41 s on one H100.", "single points in our DFT code, with searches for lower electronic states, by r²SCAN+rVV10 (48 atoms): 110 s on 16 vCPUs (AMD EPYC).", "r²SCAN+rVV10 relaxation of the solid metal in our DFT code (1 atoms): 10 s on 8 vCPUs (AMD EPYC)."]}